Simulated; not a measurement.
{"formula": "V2Se9", "space_group": "C2/c", "property": "core-level binding energy in X-ray photoemission", "of": {"line": "Se 3d5/2"}, "method": {"name": "HSE06 without the valence electrons' spin–orbit coupling, with a core electron taken out of one atom in a supercell of 88 atoms, and the valence electrons relaxed (ΔSCF)", "program": "dft", "known_error": "In our tests without moments, this calculation in HSE06 put 15 measured lines of elements past Ti too low by 0.4 to 2.8 eV, so only differences between one element's crystals should be set against measurements."}, "notes": ["The spins were started in the crystal's antiferromagnetic order.", "Counted from the valence band's top, an energy tells as much of that top as of the atom's charge, and a spectrum that is counted from the Fermi level would lie higher.", "The sites of Se are numbered as the structure lists them, and a value without a site is the mean over its atoms.", "The energies are the calculation's own, with no measured line to set their scale. In the supercell, the DFT code's search for a lower state of the electrons was off. Satellites, vibrations and surfaces are left out.", "The remaining notes are on the crystal's structure and ground state.", "Without a U, the gap in r²SCAN+rVV10 of a compound with moments on an open d shell can be several times too narrow.", "r²SCAN+rVV10 can choose the wrong magnetic order, or give one to a crystal that really has none."], "structure": {"cell": {"a": 10.705, "b": 12.462, "c": 8.146, "beta": 94.73}, "sites": [["V", "8f", 0.1261, 0.2328, 0.4117], ["Se", "4e", 0, 0.0852, 0.25], ["Se", "8f", 0.0599, 0.1512, 0.9609], ["Se", "8f", 0.1011, 0.3109, 0.1093], ["Se", "8f", 0.1658, 0.341, 0.676], ["Se", "8f", 0.2396, 0.4139, 0.4441]], "relaxed_in": "r²SCAN+rVV10", "starting_structure": "a calculated one from the Materials Project"}, "values": {"binding_energy_from_the_valence_band_top_eV": 53.15, "binding_energy_from_the_valence_band_top_by_site_eV": {"Se1": 52.99, "Se2": 53.18, "Se3": 52.95, "Se4": 53.26, "Se5": 53.28}, "counted_from": "the valence band's top"}, "ground_state": {"method": "r²SCAN+rVV10", "program": "dft", "energy_above_hull_meV_per_atom": 0, "magnetic_order": "antiferromagnetic"}, "notes_on_the_results": {"notes": ["The same calculation in plain r²SCAN gives a mean of 54.56 eV. Part of that difference is the core's own, and alike in all of the element's crystals.", "The hole leaves the supercell charged. The DFT code adds 0.16 eV for its periodic images, with the electrons' permittivity of 7.5 to 12.5 that it gives in PBEsol+U."]}, "run_times": {"this_property": ["HSE06 single point (44 atoms, 8 k-points, spin-polarised): 2.4 min on 16 vCPUs (AMD EPYC).", "PBEsol+U DFPT permittivity and Born charges with their ground state (44 atoms, 36 k-points, further k-points of its own for the field's response, spin-polarised): 8.2 min on 16 vCPUs (AMD EPYC).", "pydefect, image-charge correction: 2 s on 4 vCPUs (AMD EPYC).", "HSE06 ΔSCF core-level binding energy from a ground state and a core-hole run, 5 runs (88 atoms, 4 k-points, spin-polarised): 3.5 to 5.9 h each on 32 vCPUs, summing to 23 h.", "r²SCAN+rVV10 single point (44 atoms, 8 k-points, spin-polarised): 19 s on 16 vCPUs (AMD EPYC).", "r²SCAN single point (44 atoms, 8 k-points, spin-polarised): 13 s on 16 vCPUs (AMD EPYC).", "r²SCAN ΔSCF core-level binding energy from a ground state and a core-hole run, 5 runs (88 atoms, 4 k-points, spin-polarised): 16 to 19 min each on 16 vCPUs (AMD EPYC), summing to 86 min.", "Together these used 767 vCPU-hours."]}}